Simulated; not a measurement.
{"material": "amorphous SiO₂/largely crystalline HfO₂ with an oxide layer of 75% Mo and 25% Ge", "family": "dipole layers between amorphous silica and largely crystalline hafnia", "design": {"dopant": "Ge", "codopant": "Mo", "share": 75}, "added_cations_1e14_per_cm2": {"Ge": 1.81, "Mo": 5.44}, "method": "Learned potentials made this structure. NEP89 quenched the two films, and PET-MAD relaxed them, and then, with every mass set to 25 u, melted the middle of the stack at 5000 K, held it at 3200 K for 4.5 ps, cooled it to 1400 K in 9 ps and then to 100 K, and relaxed it. r²SCAN at 500 eV (PAW, Γ point, dipole correction) then relaxed it for up to 12 steps, towards 0.12 eV/Å. Atoms tagged 0 stayed where the potentials put them, and those tagged 2 moved as one body. The undoped stacks' and crystalline oxides' values were calculated beforehand in the DFT code, with the same PAW files. A threshold shift is the vacuum step of a blank, which is the same stack with a layer of HfO₂, less this stack's.", "check_against_measurements": "This method missed its check: for six elements, differences between mean shifts were 0.32 V off, where 0.25 was allowed and predicting no change gives 0.44. That supports a large change's direction, and not its size. The other quantities are unchecked. No measured shift was compared for Ge. No measured shift was compared for Mo.", "limits": "There is no silicon channel, gate metal or fixed charge, and the layer was put at the interface by hand. The potentials have no explicit long-range electrostatics. PET-MAD's energies favour large dipoles more than r²SCAN's do, so it probably exaggerates differences between layers. The slab's free faces can set its gap. The melt's height is fixed by an assumed volume for each oxide, which the added thickness mostly repeats.", "note": "This is one small glass. Its step scatters from glass to glass by 0.6 to 1.2 V, depending on the layer, so only the mean of many is a prediction. A state's shares are as the DFT code divides it among the atoms, and another division would give other shares.", "zero_of_the_shifts": "The blank only adds HfO₂ to HfO₂, which should shift nothing, yet its vacuum step lies 0.26 ± 0.05 V from that of the stack with no layer, for an unknown cause. So the zero of these shifts is unsure by about that much, and those from the blank were mostly more negative than the measured ones. This layer's mean shift is negative from the blank and positive from the stack with no layer, so the calculation doesn't show which way it moves a threshold.", "threshold_shift_of_all_cells_V": {"mean": -0.179, "standard_error": 0.084, "cells": 123, "mean_from_the_stack_with_no_layer": 0.086}, "r2SCAN": {"vacuum_step_hafnia_less_silica_eV": -1.842, "slab_gap_eV": 1.84, "highest_filled_state_shares": {"O": 0.95, "Si": 0.04, "Hf": 0.0, "Mo": 0.0, "Ge": 0.0}, "lowest_empty_state_shares": {"O": 0.36, "Si": 0.0, "Hf": 0.04, "Mo": 0.6, "Ge": 0.0}, "threshold_shift_V": -0.019, "largest_force_left_eV_per_angstrom": 0.086, "dopants": {"Ge": {"effective_coordination_number": 3.97, "oxygen_bond_angstrom": 1.751, "share_of_its_oxygens_on_Si": 0.38, "share_of_its_oxygens_on_Hf": 0.38}, "Mo": {"effective_coordination_number": 4.24, "oxygen_bond_angstrom": 1.802, "share_of_its_oxygens_on_Si": 0.17, "share_of_its_oxygens_on_Hf": 0.38}}, "Si_O_Si_bridges": 45, "oxygens_on_one_Si": 7, "O_O_bonds": 0}, "structure_from_the_learned_potentials": {"cell_angstrom": [10.5, 10.5, 30.0], "elements": "O O O O Si O Si O O O O O Si O O Si Si Si O Si Si O O O Si O Si O O Si O O O Si O O O O O Si Si O O Si O O O O O Si Si O O O O O O Si Si O Si O O O Si Si O O Si O O Si O Hf Hf O O O O O O O O O O O O Hf O O Hf Hf O O O Hf Hf O O Hf O Hf Hf O Hf Hf Hf Hf O O Hf O Hf O O O O O O O O O O Hf O O O O Hf Hf Hf Hf O O O O Hf O Hf O O Hf O O O O O O Mo O O O O O O O O Ge O Ge O O O O Mo O Mo O O Mo O Mo Mo O", "tags": "010011110010000101000110111100010010000011101100100010111111000110101101212112222211122112221222111211121121112222121111211121222112122222212111111111111111111111111111111111", "positions_angstrom": [[7.958, 3.794, 7.488], [6.266, 8.5, 9.817], [5.118, 6.359, 5.187], [9.864, 5.05, 5.937], [3.01, 9.439, 9.465], [0.746, 3.121, 9.685], [3.52, 4.242, 10.849], [7.713, 9.785, 11.786], [9.252, 0.925, 7.639], [0.346, 1.408, 5.506], [4.766, 3.357, 11.4], [6.62, 9.999, 7.501], [1.799, 3.466, 8.45], [5.679, 4.941, 7.276], [5.818, 0.955, 5.328], [0.392, 8.093, 11.838], [1.825, 1.175, 6.183], [6.504, 8.788, 11.387], [1.164, 7.209, 6.394], [4.845, 2.131, 5.879], [5.746, 4.946, 5.644], [6.458, 3.574, 9.522], [7.24, 2.127, 11.622], [1.703, 10.051, 6.189], [0.886, 3.072, 11.302], [5.255, 9.619, 11.962], [7.777, 6.145, 11.672], [6.93, 4.784, 11.702], [5.318, 7.782, 7.517], [0.31, 5.913, 6.968], [3.46, 8.271, 5.842], [2.192, 3.932, 11.708], [8.858, 8.914, 8.668], [5.643, 9.071, 8.45], [3.2, 8.237, 10.54], [2.117, 8.838, 8.268], [7.311, 4.863, 5.179], [4.976, 3.59, 5.127], [1.847, 2.175, 7.471], [2.095, 8.552, 6.669], [9.33, 7.472, 9.264], [1.148, 9.482, 12.065], [7.354, 0.558, 9.636], [9.296, 1.217, 6.009], [8.981, 5.861, 12.738], [3.182, 3.882, 9.266], [4.357, 10.012, 8.768], [9.771, 6.56, 7.994], [8.317, 6.57, 10.18], [6.4, 3.652, 7.96], [5.002, 7.804, 5.917], [8.697, 2.614, 5.433], [0.012, 7.855, 10.301], [8.28, 0.032, 5.46], [1.118, 1.633, 11.962], [9.569, 0.55, 10.287], [3.783, 5.822, 11.182], [8.746, 0.058, 8.917], [8.125, 0.79, 11.156], [1.465, 6.899, 12.129], [6.719, 10.214, 5.864], [3.318, 1.574, 5.606], [5.481, 2.404, 7.389], [8.136, 3.736, 14.205], [1.968, 0.316, 11.788], [8.514, 4.124, 5.991], [2.452, 0.236, 10.243], [6.064, 8.851, 5.239], [6.373, 3.397, 11.106], [6.804, 7.378, 12.12], [1.253, 4.799, 7.701], [3.038, 7.144, 11.736], [6.268, 2.47, 23.049], [8.83, 9.535, 20.761], [7.732, 2.468, 24.442], [6.909, 6.127, 19.516], [10.026, 4.228, 21.27], [1.014, 5.971, 23.052], [1.015, 9.475, 23.049], [1.017, 2.474, 23.059], [8.99, 9.484, 22.851], [3.779, 7.724, 24.808], [7.562, 0.67, 20.964], [0.806, 4.329, 17.408], [8.201, 6.459, 17.162], [6.585, 4.216, 24.871], [3.742, 9.485, 22.853], [0.767, 0.656, 19.131], [4.861, 9.717, 14.86], [3.777, 4.222, 24.819], [5.155, 7.719, 23.342], [7.737, 5.967, 24.441], [7.593, 4.179, 20.881], [1.34, 7.723, 24.861], [8.993, 2.471, 22.86], [5.149, 0.721, 23.341], [6.139, 4.061, 19.425], [0.175, 3.202, 14.874], [6.343, 4.47, 17.317], [10.399, 0.724, 23.344], [4.894, 2.403, 19.247], [2.936, 4.627, 17.576], [3.32, 9.601, 20.679], [6.59, 7.718, 24.867], [3.44, 5.881, 20.695], [6.112, 0.759, 19.513], [7.737, 9.472, 24.438], [3.474, 2.589, 20.7], [10.122, 0.677, 21.157], [2.285, 0.908, 20.568], [2.487, 5.971, 24.438], [6.264, 9.47, 23.052], [2.486, 2.472, 24.446], [9.025, 4.222, 24.815], [2.235, 4.314, 21.123], [1.333, 0.721, 24.87], [10.234, 2.503, 19.37], [2.437, 3.166, 18.98], [2.431, 7.715, 20.866], [7.386, 2.378, 19.156], [9.024, 0.72, 24.816], [10.167, 7.825, 21.168], [4.891, 4.212, 21.201], [8.616, 5.954, 20.815], [6.582, 0.721, 24.867], [9.981, 5.98, 19.386], [3.775, 0.724, 24.815], [1.336, 4.225, 24.873], [10.402, 7.724, 23.339], [8.746, 2.424, 20.739], [0.836, 7.744, 19.427], [10.401, 4.22, 23.347], [4.898, 9.419, 19.452], [8.992, 5.973, 22.855], [9.029, 7.725, 24.808], [3.744, 5.968, 22.855], [2.486, 9.475, 24.436], [3.742, 2.476, 22.86], [5.149, 4.217, 23.346], [0.834, 1.329, 17.224], [6.266, 5.966, 23.056], [0.73, 4.29, 19.603], [4.406, 5.22, 18.972], [0.076, 10.409, 14.686], [6.046, 0.444, 17.337], [4.8, 0.762, 21.185], [0.36, 7.562, 17.326], [6.459, 6.358, 15.129], [6.048, 0.464, 15.579], [4.077, 5.874, 16.36], [7.323, 9.348, 19.203], [7.66, 0.062, 14.858], [3.649, 7.779, 13.122], [10.11, 3.642, 12.136], [2.025, 5.98, 19.046], [10.026, 9.528, 19.132], [9.665, 8.374, 12.883], [1.084, 2.84, 16.387], [5.806, 7.579, 17.822], [4.151, 9.443, 13.268], [10.11, 5.761, 15.058], [8.935, 8.398, 15.35], [2.023, 9.436, 19.075], [9.14, 0.862, 12.728], [6.239, 7.915, 19.629], [5.642, 2.002, 15.076], [9.543, 7.033, 16.255], [5.027, 7.479, 21.024], [7.602, 7.82, 21.049], [9.226, 9.968, 13.822], [3.1, 0.29, 12.963], [9.615, 4.36, 13.799], [5.836, 6.056, 16.663], [2.781, 3.233, 16.158]]}, "structure_after_r2SCAN": {"cell_angstrom": [10.5, 10.5, 30.0], "elements": "O O O O Si O Si O O O O O Si O O Si Si Si O Si Si O O O Si O Si O O Si O O O Si O O O O O Si Si O O Si O O O O O Si Si O O O O O O Si Si O Si O O O Si Si O O Si O O Si O Hf Hf O O O O O O O O O O O O Hf O O Hf Hf O O O Hf Hf O O Hf O Hf Hf O Hf Hf Hf Hf O O Hf O Hf O O O O O O O O O O Hf O O O O Hf Hf Hf Hf O O O O Hf O Hf O O Hf O O O O O O Mo O O O O O O O O Ge O Ge O O O O Mo O Mo O O Mo O Mo Mo O", "tags": "010011110010000101000110111100010010000011101100100010111111000110101101212112222211122112221222111211121121112222121111211121222112122222212111111111111111111111111111111111", "positions_angstrom": [[7.958, 3.794, 7.488], [6.268, 8.525, 9.816], [5.118, 6.359, 5.187], [9.864, 5.05, 5.937], [3.012, 9.436, 9.461], [0.738, 3.095, 9.658], [3.488, 4.21, 10.849], [7.705, 9.797, 11.795], [9.252, 0.925, 7.639], [0.346, 1.408, 5.506], [4.721, 3.308, 11.394], [6.62, 9.999, 7.501], [1.799, 3.466, 8.45], [5.679, 4.941, 7.276], [5.818, 0.955, 5.328], [0.351, 8.056, 11.835], [1.825, 1.175, 6.183], [6.487, 8.817, 11.38], [1.164, 7.209, 6.394], [4.845, 2.131, 5.879], [5.746, 4.946, 5.644], [6.443, 3.552, 9.518], [7.225, 2.13, 11.616], [1.703, 10.051, 6.189], [0.854, 3.047, 11.27], [5.241, 9.651, 11.951], [7.676, 6.151, 11.55], [6.824, 4.801, 11.658], [5.318, 7.782, 7.517], [0.31, 5.913, 6.968], [3.46, 8.271, 5.842], [2.147, 3.919, 11.696], [8.858, 8.914, 8.668], [5.643, 9.071, 8.45], [3.201, 8.225, 10.53], [2.117, 8.838, 8.268], [7.311, 4.863, 5.179], [4.976, 3.59, 5.127], [1.847, 2.175, 7.471], [2.095, 8.552, 6.669], [9.274, 7.453, 9.239], [1.087, 9.464, 11.983], [7.353, 0.56, 9.634], [9.296, 1.217, 6.009], [8.962, 5.893, 12.517], [3.176, 3.866, 9.265], [4.357, 10.012, 8.768], [9.771, 6.56, 7.994], [8.177, 6.555, 10.049], [6.4, 3.652, 7.96], [5.002, 7.804, 5.917], [8.697, 2.614, 5.433], [-0.075, 7.758, 10.326], [8.28, 0.032, 5.46], [1.102, 1.624, 11.959], [9.57, 0.551, 10.272], [3.758, 5.79, 11.157], [8.742, 0.058, 8.911], [8.13, 0.806, 11.145], [1.454, 6.889, 12.125], [6.719, 10.214, 5.864], [3.318, 1.574, 5.606], [5.481, 2.404, 7.389], [7.956, 3.807, 13.995], [1.926, 0.292, 11.766], [8.514, 4.124, 5.991], [2.453, 0.234, 10.237], [6.064, 8.851, 5.239], [6.324, 3.373, 11.095], [6.762, 7.39, 12.082], [1.253, 4.799, 7.701], [3.022, 7.114, 11.708], [5.918, 2.699, 22.782], [8.509, 9.753, 20.492], [7.383, 2.696, 24.174], [6.606, 6.349, 19.279], [9.703, 4.449, 20.996], [0.665, 6.199, 22.785], [0.666, 9.703, 22.782], [0.668, 2.702, 22.792], [8.641, 9.712, 22.584], [3.429, 7.953, 24.541], [7.251, 0.892, 20.695], [0.543, 4.514, 17.156], [7.949, 6.528, 16.973], [6.235, 4.444, 24.604], [3.392, 9.713, 22.585], [0.477, 0.848, 18.914], [4.856, 9.67, 14.801], [3.428, 4.451, 24.551], [4.805, 7.947, 23.075], [7.388, 6.196, 24.173], [7.277, 4.401, 20.65], [0.99, 7.952, 24.594], [8.644, 2.7, 22.592], [4.799, 0.949, 23.074], [5.841, 4.294, 19.188], [0.01, 3.284, 14.697], [6.046, 4.639, 17.075], [10.049, 0.952, 23.076], [4.601, 2.635, 19.005], [2.676, 4.869, 17.332], [3.036, 9.797, 20.407], [6.241, 7.947, 24.6], [3.118, 6.105, 20.437], [5.818, 1.0, 19.245], [7.388, 9.7, 24.171], [3.166, 2.804, 20.442], [9.804, 0.892, 20.892], [1.988, 1.114, 20.322], [2.138, 6.199, 24.171], [5.915, 9.698, 22.785], [2.136, 2.7, 24.179], [8.675, 4.451, 24.548], [1.912, 4.539, 20.868], [0.984, 0.949, 24.603], [9.944, 2.709, 19.115], [2.159, 3.396, 18.741], [2.093, 7.929, 20.621], [7.095, 2.621, 18.903], [8.675, 0.948, 24.549], [9.821, 8.036, 20.904], [4.561, 4.448, 20.937], [8.299, 6.18, 20.55], [6.232, 0.949, 24.6], [9.685, 6.194, 19.136], [3.426, 0.952, 24.547], [0.987, 4.453, 24.606], [10.053, 7.952, 23.072], [8.441, 2.655, 20.47], [0.529, 7.956, 19.178], [10.052, 4.448, 23.08], [4.607, 9.653, 19.151], [8.642, 6.202, 22.588], [8.68, 7.953, 24.541], [3.395, 6.197, 22.588], [2.136, 9.704, 24.169], [3.392, 2.704, 22.593], [4.8, 4.445, 23.079], [0.626, 1.496, 17.019], [5.916, 6.195, 22.789], [0.429, 4.501, 19.336], [4.122, 5.472, 18.712], [-0.004, 10.359, 14.679], [5.851, 0.746, 17.111], [4.481, 0.972, 20.916], [0.088, 7.721, 17.078], [6.243, 6.501, 14.909], [5.94, 0.57, 15.362], [3.822, 6.079, 16.08], [7.032, 9.562, 18.918], [7.61, 0.243, 14.756], [3.662, 7.73, 13.087], [10.026, 3.606, 12.019], [1.73, 6.196, 18.788], [9.729, 9.726, 18.878], [9.642, 8.366, 12.886], [0.897, 3.002, 16.206], [5.537, 7.785, 17.554], [4.114, 9.401, 13.222], [9.873, 5.841, 14.891], [8.589, 8.469, 15.169], [1.734, 9.639, 18.827], [9.154, 0.88, 12.674], [5.929, 8.155, 19.352], [5.411, 1.986, 14.65], [9.271, 7.115, 16.051], [4.674, 7.748, 20.737], [7.252, 8.056, 20.79], [9.158, 9.977, 13.77], [3.032, 0.225, 12.962], [9.456, 4.403, 13.618], [5.575, 6.235, 16.427], [2.579, 3.424, 15.968]]}, "run_times": ["melt and quench of 2 cells with the learned potential PET-MAD, 64 runs (174 atoms): 3,781 to 7,024 s each on 4 vCPUs (AMD EPYC, Intel Xeon).", "r²SCAN relaxation, 128 runs (174 atoms): 132 to 1,080 s each on 16 vCPUs (AMD EPYC, Intel Xeon).", "HSE06 single point, 3 runs (174 atoms): 662 to 1,084 s each on 16 vCPUs (AMD EPYC, Intel Xeon)."]}